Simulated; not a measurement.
{"formula": "Ni3PdZn4", "space_group": "R-3m", "property": "magnetic moments under pressure", "method": {"name": "r²SCAN, from cells of slightly less and more volume with the shape and atoms relaxed, at 0 K", "program": "dft", "known_error": "In our tests of r²SCAN on three strongly magnetic metals, the net moment's fall with pressure was within 12% of the measured one in two of them, but three times too small in YFe₂, and in 29 crystals whose d ln m/d ln V was 1 or more, another meta-GGA found no magnetic order in half, and typically differed by a factor of two in the rest."}, "caution": "Some of these results are doubtful; see the notes after them.", "values": {"log_moment_slope_with_log_volume": 14.1, "hydrostatic_bulk_modulus_GPa": 163}, "structure": {"cell": {"a": 4.098, "c": 20.17}, "sites": [["Ni", "3a", 0, 0, 0], ["Ni", "6c", 0, 0, 0.2506], ["Pd", "3b", 0, 0, 0.5], ["Zn", "6c", 0, 0, 0.1212], ["Zn", "6c", 0, 0, 0.3721]], "relaxed_in": "r²SCAN", "starting_structure": "a calculated one from the Alexandria database"}, "ground_state": {"method": "r²SCAN", "program": "dft", "energy_above_hull_meV_per_atom": 38, "magnetic_order": "ferromagnetic", "kind_of_order_is_decided_in_this_method": false}, "notes_on_the_results": {"notes": ["With 2% less and more volume (steps of 0.02 in ln V), and the shape and atoms relaxed, in the same magnetic order, the pressure changes by +3.42 and −3.10 GPa, which is a bulk modulus of 163 GPa. Each 1% of volume changes a by 0.33% and c by 0.35%.", "The integral of the spin density's size, which is 0.07 μB per atom, changes by −33.58% when squeezed and by +22.81% when stretched, so d ln m/d ln V is 14.10. The net moment changes by −0.158 and +0.105 μB per formula unit.", "In this method a strain lowers the structure's energy, so it is mechanically unstable, and these results are for it with its symmetry kept.", "The remaining notes are on the crystal's structure and ground state.", "The magnetic order is undecided, since the lowest states are too close to rank with confidence. DFT often gives a metal weak moments that the real one lacks, so this one's may not be real."]}, "run_times": {"this_property": ["r²SCAN relaxation in a fixed cell, 5 runs (8 atoms, 864 k-points, spin-polarised): from 12 s (2 steps) to 27 s (4 steps) on 16 vCPUs, summing to 99 s."]}}